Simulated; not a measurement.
{"formula": "BaAgScS3", "space_group": "Pnma", "property": "point defect", "of": {"defect": "Ba vacancy"}, "method": {"name": "r²SCAN supercell at one k-point, searched from several starting structures in PBEsol, corrected for its size, and set against HSE06's band edges", "program": "VASP 6.6.1, with our DFT code for the band edges and the permittivity, and pydefect 0.10.1 for the correction"}, "notes": ["Charges from +2 to −2 were calculated, in a supercell of 72 atoms whose images lie 10.1 Å apart. There, at one mean-value k-point, away from Γ, VASP relaxed 30 defect structures with PBEsol, and then, with r²SCAN, the best at each charge that the defect held. A relaxation stops, often at its first step in the second functional, once it is predicted to gain under 4 meV more in the first or 8 meV in the second, and that gain is counted. One that runs out of steps may have up to 50 meV left. The size correction (after Kumagai and Oba) uses a static permittivity of 13 to 20 by axis.", "At a charge of 0 or above, the vacancy's holes can bond the anions around it in many ways. So further starting structures brought those anions together, or moved one towards the empty site. The most promising new structures, if any, were also relaxed in r²SCAN, and count where it finds them clearly lower. A still lower one isn't ruled out.", "Only the nearest neighbours are listed, so longer bonds may be left out.", "The remaining notes are on the crystal's structure and ground state.", "r²SCAN puts Cu's and Ag's filled d levels too high, so such a compound's gap is typically 0.6 to 1.1 eV too narrow, and can close."], "caution": "Some of these results are doubtful; see the notes after them.", "values": {"host_band_gap_eV": 1.88, "stable_charges": [0, -1, -2], "transition_levels": [{"charges": "0/-1", "above_valence_band_eV": 0.04, "below_conduction_band_eV": 1.85, "kind": "shallow acceptor"}, {"charges": "-1/-2", "above_valence_band_eV": 0.14, "below_conduction_band_eV": 1.74, "kind": "shallow acceptor"}], "formation_energy_with_fermi_level_at_valence_band_top_eV": {"0": 1.85, "-1": 1.88, "-2": 2.02}, "formation_energy_with_fermi_level_in_mid_gap_eV": 0.14, "growth_for_these_energies": {"favours_the_defect": "most", "chemical_potentials_from_elements_at_0_K_eV": {"Ba": -4.89}, "in_equilibrium_with": ["the phases into which the crystal would decompose, in its place", "solid BaAg₂S₂ from our own calculations", "solid Ba₃Sc₂S₆ from our own calculations", "solid BaAgSc₃S₆ from the Materials Project", "solid Ba₂Ag₈S₇ from the Materials Project"]}, "opposite_growth": {"chemical_potentials_from_elements_at_0_K_eV": {"Ba": -4.56}, "in_equilibrium_with": ["the phases into which the crystal would decompose, in its place", "elemental Ag", "solid BaAg₂S₂ from our own calculations", "solid Ba₃Sc₂S₆ from our own calculations", "solid BaAgSc₃S₆ from the Materials Project"], "adds_to_formation_energy_eV": 0.34}}, "structure": {"cell": {"a": 13.721, "b": 4.006, "c": 10.132}, "sites": [["Ag", "4c", 0.0047, 0.25, 0.0959], ["Ba", "4c", 0.2651, 0.25, 0.5464], ["Sc", "4c", 0.4837, 0.25, 0.838], ["S", "4c", 0.1073, 0.25, 0.8612], ["S", "4c", 0.136, 0.25, 0.2666], ["S", "4c", 0.4097, 0.25, 0.0684]], "relaxed_in": "r²SCAN", "starting_structure": "a calculated one from the Open Quantum Materials Database"}, "ground_state": {"method": "r²SCAN", "program": "our DFT code", "energy_above_hull_meV_per_atom": 22, "magnetic_order": "none"}, "notes_on_the_results": {"notes": ["Aligned by the mean electrostatic potential, HSE06's valence-band top lies 0.40 eV below r²SCAN's, and its conduction-band bottom 0.23 eV above r²SCAN's, whose gap is 1.26 eV with the supercell's settings. Unless it is said below, a deep level stays put while those edges move, so its depth changes by that edge's shift.", "The level (0/−1) is shallow: no deeper state of its hole was found by a search that began in PBEsol, and a hydrogen-like model with a calculated band mass of 0.74 free-electron masses binds it by roughly 0.035 eV. The level (−1/−2) is shallow: no deeper state of its hole was found by a search that began in PBEsol, and a hydrogen-like model with a calculated band mass of 0.74 free-electron masses binds it by roughly 0.14 eV.", "At a charge of −2, its 7 nearest S (at first 3.13 to 3.34 Å away) move about 0.05 Å outwards, and its 3 nearest Ag (at first 3.59 to 3.77 Å away) move about 0.05 Å inwards.", "At a charge of 0 it or the atoms near it can rearrange, but the best such structure that was found misses being stable by 0.33 eV where it comes nearest: one S atom nearby moves 1.3 Å towards the site, and then has 1 S at 2.11 Å.", "These energies put the crystal 22 meV per atom above its competing phases of other formulas, which is within the functional's error, so it is taken as level with them, which narrows the chemical potentials' range or fixes them.", "With the Fermi level at the valence-band top, the formation energy is 2.36 eV at a charge of +2 and 2.18 eV at +1. By these runs those charges are never stable, and in a larger cell the defect may not keep them.", "With the Fermi level less than 0.87 eV below the conduction-band bottom its energy is below zero, so it would form until it had pushed the Fermi level back."], "on_the_method": {"known_error": "This sort of defect wasn't checked systematically, but donors' levels deeper than 0.1 eV were 0.4 eV from measured ones on average, and anion vacancies' 0.6 eV; formation energies were 0.5 eV off for Schottky and Frenkel pairs, nearly all in halides, and a like calculation of neutral oxygen vacancies was 0.8 eV off."}}, "run_times": {"this_property": ["Our DFT code, r²SCAN single point (24 atoms, 20 k-points): 15 s on 4 vCPUs (Intel Xeon).", "Our DFT code, HSE06 single point (24 atoms, 32 k-points): 2.3 min on 32 vCPUs (Intel Xeon).", "Our DFT code, r²SCAN single point with band energies (24 atoms, 63 k-points, bands at 4 k-points): 12 s on 16 vCPUs (Intel Xeon).", "Our DFT code, r²SCAN DFPT Γ-point phonons, permittivity and Born charges with their ground state (24 atoms, 48 k-points, further k-points of its own for the field's response): 4.8 min on 16 vCPUs (Intel Xeon).", "pydefect, finite-size charge corrections, 27 runs: 1 to 7 s each on 4 vCPUs (AMD EPYC), summing to 61 s.", "Its runs, timed or not, include those on the perfect crystal, and any on an element, but not those behind its hull of competing phases."]}}